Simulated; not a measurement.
{"formula": "CaGaAs", "space_group": "Cmcm", "property": "band gap", "method": {"name": "HSE06, without phonons or spin–orbit coupling", "program": "dft", "known_error": "In our tests HSE06 closed several narrow gaps, of up to 0.3 eV, and an optical one of 0.75 eV. A zero can also be false where the real crystal has a lower symmetry."}, "structure": {"cell": {"a": 3.891, "b": 15.917, "c": 4.558}, "sites": [["Ca", "4c", 0, 0.1677, 0.25], ["Ga", "4c", 0, 0.9642, 0.25], ["As", "4c", 0, 0.3574, 0.25]], "relaxed_in": "r²SCAN", "starting_structure": "a guess, made by putting other elements into another crystal's structure, and relaxing or resizing it with learned potentials"}, "values": {"band_gap_eV": 0.0}, "ground_state": {"method": "r²SCAN", "program": "dft", "energy_above_hull_meV_per_atom": 0, "band_gap_eV": 0.0, "magnetic_order": "none"}, "notes_on_the_results": {"notes": ["The valence and conduction bands overlap, by at least 0.45 eV.", "The remaining notes are on the crystal's structure and ground state.", "An estimate puts this formula's other structure higher. It rests on a stored DFT result in the DFT code's r²SCAN+rVV10, shifted by a fit to the scale of the DFT code's r²SCAN. Only the shift depends on a structure that a learned potential relaxed."]}, "run_times": {"this_property": ["HSE06 single point with band energies (6 atoms, 144 k-points, bands at 4 k-points): 75 s on 16 vCPUs (AMD EPYC)."]}}